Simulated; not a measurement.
{"film": "amorphous In–Ga–Zn oxide (In:Ga:Zn = 5:1:6)", "defect": "one added H", "method": "Plane-wave PAW DFT in VASP 6.6.1, with the potentials In_d, Ga_d_GW, Zn, O and H, at 450 eV, in a periodic amorphous cell of about 72 metal atoms, made self-consistent at the one k-point (¼, ¼, ¼). Each run begins with a rough one in PBEsol, which in a charged cell gives a BRMIX warning, as it starts from neutral atoms. Every run is a single point at a structure that r²SCAN relaxed in our DFT code, in a cell that a learned potential had quenched. A defect's structure is a minimum from a search about one site. It needn't be the lowest there, nor its charge the stable one. The cell has one defect for about 100 O, and a uniform background cancels any charge. Its O are matched to the perfect film's by the least movement, which also names any vacant site, and a distance from the defect is from the nearest of that site and its H. r²SCAN and LAK are meta-GGAs, and HSE06 is a screened hybrid. A shift is a core electron's binding energy, as XPS sees it, less its element's mean in the perfect cell. An initial-state shift has no hole, and is that of the depth of r²SCAN's 1s level, for the metals too. A shift with the hole comes from the cost in total energy of taking an electron from one atom's O 1s, In 3d, Ga 2p or Zn 2p shell and out of the cell, while the valence electrons relax, without spin, and the atoms and the other core electrons are held. That cost less the 1s level's depth is set against its mean over eight O, or two atoms of that metal, drawn at random from the perfect cell, and the difference is added to the initial-state shift. A defect's cell is aligned with the perfect one on the levels of the half of the atoms that lie furthest from the defect. The atoms described are any hydroxyl's O, the nearest metal to any H on metal and, where electrons are trapped, the nearby metal or pair of metals whose spheres gain most s electrons in r²SCAN. Beside an H, those must also match the metals that hold the electrons in our DFT code. If that leaves no O or no metal, the most changed one is added, which is that within 4 Å whose 1s level the defect moves most, up or down. In, Ga and Zn count as bonded to O within 2.65, 2.35 and 2.5 Å, and to H within 2.45, 2.2 and 2.25, and H to O within 1.3.", "film's_making": "The film is modelled by 7 cubic, periodic and stoichiometric cells of 162 atoms, with no surface and no hydrogen of their own. A learned potential cooled each from a melt, at 10 K/ps from 1,900 to 700 K, at no pressure. 1 more of this film's cells was dropped for beginning to crystallise. r²SCAN relaxed the cells to zero pressure, though a cube keeps a shear stress of about 1 GPa, and aged them: it put a vacancy (neutral, and +2) or a proton at each O, or a hydride beside each metal atom, relaxed, undid that and relaxed again, and kept any form that was over 0.04 eV lower with no O–O or metal–metal bond. A wider search can still find lower ones. A sputtered or ALD film isn't made so, and its structure may differ.", "known_errors": "An initial-state shift can have the wrong sign beside a defect: in our first 450 or so defects, r²SCAN's hole added 0.4 to 1.0 eV at a hydroxyl, and took 0.3 to 1.0 eV from a metal with trapped electrons, 0.2 ± 0.1 from a hydride's metal and 0.1 ± 0.2 from an O beside a vacancy. Beside a charged defect that was alone, with no free carriers, the shifts would be roughly 0.2 eV higher for each positive charge and lower for each negative one, which can be 100% of them, and that isn't added. The few drawn atoms leave the zero of the shifts with a hole unsure by about 0.04 eV, or 8% of a shift of 0.5 eV. In five defects' cells, a cutoff of 600 eV or four k-points moved r²SCAN's shifts by at most 0.01 eV, or 2% of their mean size. Between gases, such shifts were within about 5% of those of PySCF with all electrons, though each metal had only two or three gases. No larger cell was tried, and no second code has repeated a film.", "lab_check": "Against hydroxyls' measured O 1s shifts in eight crystalline hydroxides and oxyhydroxides, r²SCAN's were 14% (0.16 eV) off on average, mostly too small, which passes our bar of 25%. LAK's and HSE06's were 12% off. In amorphous InGaZnO₄, ZnGa₂O₄ and ZnAl₂O₄, seven separations of O 1s from a metal's line, less the same in that metal's own oxide, were 92% (0.23 eV) off in r²SCAN, which misses that bar, though the sources themselves scatter by 0.1 to 0.3 eV. The shifts of metal–metal bonds in GaSe and InSe had the right sign and were 33% too small, but are too few for a test. No shift at a vacancy or a hydride was checked.", "series": "XPS shifts: added H atoms in amorphous In–Ga–Zn oxide (In:Ga:Zn = 5:1:6)", "cell": {"name": "cell 2, site 109, from a search of the whole cell", "atoms_with_no_defect": "In30 Ga6 Zn36 O90", "side_Å": 12.76, "film's_density_g/cm³": 6.14}, "charge": "−1", "hydrogen_is": "a hydroxyl", "atoms_within_4_Å_of_the_defect_or_described_below,_by_their_numbers_in_this_cell,_xyz_in_Å": "H 162: 0.00 0.00 0.00; O 87: -0.31 0.26 0.89; O 116: 0.44 -1.37 -1.45; Zn 64: -1.57 -1.19 1.11; O 131: 0.37 1.91 -1.37; In 16: -0.06 2.38 0.83; Ga 30: 2.13 -1.64 -0.76; O 82: 2.88 -0.11 -0.18; In 29: 0.39 0.13 -3.01; O 111: -2.73 -1.39 -0.39; Zn 69: 2.66 0.36 1.71; O 144: 2.04 2.21 1.12; In 13: 2.49 1.77 -1.07; O 72: -0.98 -3.21 0.53; O 105: 1.95 -2.88 0.59; Zn 66: 0.12 -3.40 -1.12; Zn 68: -2.43 -1.50 -2.19; O 109: -1.69 -0.25 -3.35; Zn 58: 2.14 -1.95 2.42; O 85: -1.80 3.50 0.40; O 120: -2.64 -1.22 2.69; Zn 55: 1.82 0.05 3.90", "about_this_form": ["Unlike most, this form came from a search of the whole cell, and its H lies within 3.5 Å of the site.", "In r²SCAN this form's highest filled level lies over the conduction edge or within 0.3 eV of it, so in a larger cell the band may take its electrons.", "Its H is bonded as at charge +1, and metals nearby trap the two further electrons. Except in Ga-rich films with no In, such forms nearly always lie over their site's form at +1 in HSE06, even with the Fermi level at the conduction edge.", "The film doesn't go back once this defect is undone, so its changes include a lasting rearrangement."], "atoms": [{"line": "O 1s of atom 87", "is": "a hydroxyl's O", "neighbours_(and_how_many_O_each_metal_has)": "Zn at 1.94 Å (4 O), In at 2.14 Å (5 O); H at 0.976 Å", "from_the_defect_Å": 0.98, "in_the_perfect_film": "Zn at 1.90 Å (4 O), Zn at 1.96 Å (4 O), Zn at 1.98 Å (5 O), Zn at 2.03 Å (4 O)", "moved_from_there_Å": 2.13, "initial-state_shift_in_r²SCAN_eV": 0.46, "of_which_the_change_from_the_perfect_film_eV": 0.41, "shift_with_the_hole_eV": {"r²SCAN": 1.31, "LAK": 1.46, "HSE06": 1.31}}, {"line": "Zn 2p of atom 69", "is": "a metal with a share of the trapped electrons", "neighbours": "O at 1.96, 2.04 and 2.07 Å; nearest metal Zn at 2.36 Å", "from_the_defect_Å": 3.18, "in_the_perfect_film": "O at 1.90, 1.99, 1.99 and 1.99 Å; nearest metal Zn at 2.60 Å", "moved_from_there_Å": 0.31, "s_electrons_gained_in_r²SCAN": 0.09, "initial-state_shift_in_r²SCAN_eV": 0.63, "of_which_the_change_from_the_perfect_film_eV": 0.57, "shift_with_the_hole_eV": {"r²SCAN": -0.12, "LAK": -0.19, "HSE06": -0.22}}, {"line": "Zn 2p of atom 55", "is": "a metal with a share of the trapped electrons", "neighbours": "O at 1.93, 2.02 and 2.14 Å; nearest metal Zn at 2.36 Å", "from_the_defect_Å": 4.3, "in_the_perfect_film": "O at 1.93, 1.96, 2.00 and 2.02 Å; nearest metal Zn at 2.71 Å", "moved_from_there_Å": 0.23, "s_electrons_gained_in_r²SCAN": 0.08, "initial-state_shift_in_r²SCAN_eV": 0.48, "of_which_the_change_from_the_perfect_film_eV": 0.48, "shift_with_the_hole_eV": {"r²SCAN": -0.2, "LAK": -0.28, "HSE06": -0.3}}], "other_atoms_within_4_Å": {"columns": "the atom (and its neighbours), its distance from the defect in Å, its initial-state shift in r²SCAN, and the change in that from the perfect film, in eV", "rows": ["O 116 (InGaZn, was InGaZn2) 2.04 -0.06 -0.21", "Zn 64 (4 O, was 5 O) 2.26 -0.19 -0.41", "O 131 (In3Zn) 2.38 0.00 -0.12", "In 16 (5 O) 2.52 0.41 -0.49", "Ga 30 (4 O) 2.80 -0.11 0.06", "O 82 (InGaZn2) 2.88 -0.05 -0.09", "In 29 (6 O) 3.04 0.13 0.21", "O 111 (InZn3) 3.09 -0.62 -1.05", "O 144 (In3Zn) 3.21 0.15 -0.19", "In 13 (6 O) 3.24 -0.47 -0.13", "O 72 (In2Zn2) 3.40 0.39 0.12", "O 105 (GaZn2) 3.53 0.00 0.20", "Zn 66 (4 O, was 5 O) 3.58 0.56 0.26", "Zn 68 (3 O, was 4 O) 3.60 0.71 0.38", "O 109 (InGaZn2) 3.76 0.69 0.49", "Zn 58 (3 O, was 4 O) 3.77 0.47 0.46", "O 85 (In3Zn) 3.95 0.36 -0.39", "O 120 (In2Zn, was In2Zn2) 3.97 -0.41 -0.27"]}, "initial-state_shifts_in_r²SCAN_of_the_cell's_89_O_other_than_a_hydroxyl's": {"mean_change_from_the_perfect_film_of_the_10_within_4_Å_eV": -0.15, "greatest_eV": {"here": 0.7, "at_the_same_sites_in_the_perfect_film": 0.75}, "number_over_+0.8_eV": {"here": 0, "at_the_same_sites_in_the_perfect_film": 0}}, "rough_addition_to_the_shifts_beside_the_defect_if_it_were_alone,_with_no_background_or_free_carriers,_as_a_point_charge_in_the_film's_calculated_static_permittivity_eV": -0.2, "mean_seconds_for_one_hole_on_16_vCPUs,_with_the_last_two_starting_from_r²SCAN's_orbitals": {"the start in PBEsol": 255, "r²SCAN": 424, "LAK": 532, "HSE06": 2398}, "run_times": ["r²SCAN ground state, with core levels and field gradients, in VASP, 2 runs (162 to 163 atoms): 599 to 662 s each on 16 vCPUs (AMD EPYC, Intel Xeon).", "single points with a core hole in r²SCAN, then LAK, then HSE06, in VASP, 3 runs (163 atoms): 2,903 to 4,118 s each on 16 vCPUs (AMD EPYC, Intel Xeon).", "LAK ground state, with core levels and field gradients, in VASP (163 atoms): 610 s on 16 vCPUs (Intel Xeon).", "HSE06 ground state, with core levels and field gradients, in VASP (163 atoms): 7,270 s on 16 vCPUs (AMD EPYC)."]}